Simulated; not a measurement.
{"formula": "Y4SiAsSe2", "space_group": "P2/m", "property": "electric field gradients and quadrupole couplings", "method": {"name": "r²SCAN", "program": "dft", "known_error": "In our tests on 74 crystals, 83 quadrupole couplings of various elements lay typically 10% from the measured ones, and within 25% four times in five, though small ones can be far off."}, "notes": ["The gradients are for atoms at rest. Vzz is the tensor's principal value of largest size. A coupling is the size of eQVzz/h, for the isotope's tabulated quadrupole moment Q (Stone, IAEA, INDC(NDS)-0833, 2021). A site's number counts its element's sites in the structure's order."], "caution": "Some of these results are doubtful; see the notes after them.", "values": {"sites": {"Y1": {"Vzz_1e21_V_per_m2": -1.81, "asymmetry": 0.23}, "Y2": {"Vzz_1e21_V_per_m2": 1.79, "asymmetry": 0.51}, "Si": {"Vzz_1e21_V_per_m2": 0.25, "asymmetry": 0.66}, "As": {"Vzz_1e21_V_per_m2": 1.41, "asymmetry": 0.35, "Vzz_axis": "at 54° to its shortest bond (to Y)", "isotope": "75As", "quadrupole_coupling_size_MHz": 10.6, "highest_NQR_line_MHz": 5.43}, "Se1": {"Vzz_1e21_V_per_m2": -1.82, "asymmetry": 0.04}, "Se2": {"Vzz_1e21_V_per_m2": -1.76, "asymmetry": 0.57}}}, "structure": {"cell": {"a": 7.123, "b": 4.103, "c": 7.148, "beta": 109.34}, "sites": [["Y", "2m", 0.2504, 0, 0.7648], ["Y", "2n", 0.2418, 0.5, 0.2354], ["Si", "1a", 0, 0, 0], ["As", "1e", 0.5, 0.5, 0], ["Se", "1f", 0, 0.5, 0.5], ["Se", "1g", 0.5, 0, 0.5]], "relaxed_in": "r²SCAN", "starting_structure": "a calculated one from the Alexandria database"}, "ground_state": {"method": "r²SCAN", "program": "dft", "energy_above_hull_meV_per_atom": 2, "magnetic_order": "none"}, "notes_on_the_results": {"notes": ["By Löwdin's projections, As's p orbital along the axis of Vzz holds 1.37 electrons, and the two across it 1.36 each on average. These counts move charge from anions to cations, so they compare only between sites with like neighbours, and to about 0.03 electron. In our tests an imbalance of under 0.2 electron followed the gradient poorly.", "At Y1, Y2, Si, Se1 and Se2, a coarser mesh of k-points may change the gradient by up to a quarter, or by 0.04 × 10²¹ V/m² where it is small."]}, "run_times": {"this_property": ["r²SCAN single point with electric field gradients, 2 runs (8 atoms): 20 s (960 k-points) and 36 s (1,920 k-points) on 16 vCPUs (AMD EPYC).", "r²SCAN single point (8 atoms, 420 k-points): 14 s on 16 vCPUs (AMD EPYC).", "Together these used 19 vCPU-minutes."]}}